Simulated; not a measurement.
{"formula": "La3Al4Sn2", "space_group": "P-62m", "property": "optical response and colour of a metal", "method": {"name": "r²SCAN", "program": "dft", "known_error": "In our tests on 21 metals, its reflectance near 633 nm missed the measured one by 4 percentage points in the median, but by 19 to 28 in copper, TiN and AuAl₂, and in an earlier test by 38 in VN."}, "notes": ["The spectrum is that of independent particles, without local fields or spin–orbit coupling. The free electrons' damping isn't calculated, but taken as 0.1 eV. The transitions between bands are smeared by 0.1 eV, and their lifetimes, which would smooth peaks and dips, are left out.", "A reflectance is a flat surface's at normal incidence, and the colour is that of its mirror reflection in daylight. They and ε are means over polarisations. The film is free-standing and has that mean ε, and the sunlight is AM1.5G. The sphere is far smaller than the wavelength, and a value for a range is a mean over photon energy.", "r²SCAN misplaces the f levels of La, so the transitions from or to them are unreliable.", "The lowest plasmon is taken as the first energy at which ε₁ rises through zero with an ε₂ under 2, or under 5 if that zero is sharp. The strongest peak of energy loss can lie far higher. Over 8 eV ε₁ often grazes zero, so the plasmon can be many eV wide, and another zero could have counted. Its energy hasn't been tested against measurement."], "caution": "The crystal's structure or ground state is in some doubt; see the notes after the results.", "values": {"unscreened_plasma_energy_of_free_electrons_eV": 1.98, "least_unscreened_plasma_energy_over_polarisations_eV": 1.37, "polarisation_of_plasmon_and_onset": "along c", "lowest_plasmon_eV": 13.11, "interband_onset_eV": null, "reflectance_percent": {"450 nm": 59, "550 nm": 59, "633 nm": 60, "650 nm": 59}, "permittivity_at_633_nm": {"ε1": 2.2, "ε2": 30}, "interband_ε2": {"0.5 eV": 52, "0.75 eV": 36, "1 eV": 38, "1.25 eV": 44, "1.5 eV": 35, "2 eV": 30, "3 eV": 17, "5 eV": 6.2}, "colour_CIELAB": {"L*": 82, "a*": 0, "b*": 0, "C*": 1}, "sunlight_absorbed_by_an_opaque_piece_percent": 40, "daylight_through_a_10_nm_film_percent": 15, "width_of_hyperbolic_range_eV": 0.0, "absorption_of_a_small_sphere_in_water_um2_per_um3": {"400 to 700 nm": 12, "700 to 1350 nm": 3.4}, "mean_interband_ε2_from_800_to_2500_nm": 41}, "structure": {"cell": {"a": 7.623, "c": 4.547}, "sites": [["La", "3f", 0.392, 0, 0], ["Al", "1a", 0, 0, 0], ["Al", "3g", 0.776, 0, 0.5], ["Sn", "2d", "1/3", "2/3", 0.5]], "relaxed_in": "r²SCAN", "starting_structure": "a calculated one from the Alexandria database"}, "ground_state": {"method": "r²SCAN", "program": "dft", "energy_above_hull_meV_per_atom": 69, "magnetic_order": "none"}, "notes_on_the_results": {"notes": ["The free electrons' plasma energy is 1.98 eV (1.4 across c and 2.8 along c). The plasmon is given for light polarised along c, where the crystal conducts best. That polarisation's ε₁ first rises through zero at 0.37 eV, but with an ε₂ of 56 that is too damped to count as a plasmon. The lowest zero that is sharp, or has little loss, is the plasmon at 13.11 eV.", "Up to 8 eV, the mean ε₂ of the transitions between bands has a local peak of 45 at 1.2 eV. For light polarised along c, the ε₂ of the transitions between bands is already over 1 at 0.3 eV, the lowest energy that is looked at, so no onset is given. A clear window, in which it stays under 1 just above the plasmon, is looked for only where the plasmon lies under 5 eV.", "At 633 nm, by axis, ε is 5.0 + 35i across c and −3.4 + 22i along c.", "The absorption of a small sphere of it in water has no strong, clear peak between 0.5 and 5 eV, but rises to 84 μm² per μm³ by 5 eV. The sphere's plasmon needs ε₁ near −3.5 and a small ε₂.", "From 1.30 eV to 2.30 eV, ε₁ is negative for one polarisation and positive for another, and that is the widest of several such stretches. But to count as hyperbolic it has to be larger in size than ε₂ in both, and no such range is 0.05 eV wide. Within that stretch it comes nearest at 1.80 eV, where ε is 7.9 + 33i across c and −5.4 + 22i along c.", "The remaining notes are on the crystal's structure and ground state.", "The crystal lies 69 meV per atom above another structure of this formula, one from Alexandria in space group C2/m."]}, "run_times": {"this_property": ["r²SCAN single point with independent-particle optics (9 atoms, 360 k-points, 138 bands, k·p interpolation between the k-points): 2.7 min on 4 vCPUs (Intel Xeon)."]}}